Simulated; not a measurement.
{"formula": "LaIrZnAl", "space_group": "R3m", "property": "Bader charges", "method": {"name": "r²SCAN, with Bader's analysis of the density", "program": "our DFT code", "known_error": "In our tests on over 100 crystals, our DFT code's and VASP's mean charges of an element differed by 0.01 e in the median, and by about 0.3 e at most, in perchlorates, where our DFT code's match a calculation with all the electrons."}, "notes": ["A Bader charge is not an oxidation state: in a salt it's usually smaller, and in an alloy it also counts how the atoms share the space.", "Our own script averages the atoms' charges, and gives any maximum of the density on a bond between two like atoms of a non-metal or metalloid to those atoms.", "Electrons between the atoms, as in an electride, count as an atom's unless the density has a maximum there.", "The values leave out spin–orbit coupling."], "caution": "The crystal's structure or ground state is in some doubt; see the notes after the results.", "structure": {"cell": {"a": 4.363, "c": 15.419}, "sites": [["La", "3a", 0, 0, 0], ["Ir", "3a", 0, 0, 0.1941], ["Zn", "3a", 0, 0, 0.8009], ["Al", "3a", 0, 0, 0.5251]], "relaxed_in": "r²SCAN", "starting_structure": "a calculated one from the Alexandria database"}, "values": {"mean_charges_e": {"La": 1.49, "Ir": -2.82, "Zn": -0.32, "Al": 1.65}, "mean_basin_volumes_Å3": {"La": 23.7, "Ir": 32.6, "Zn": 19.0, "Al": 9.4}}, "ground_state": {"method": "r²SCAN", "program": "our DFT code", "energy_above_hull_meV_per_atom": 68, "magnetic_order": "ferromagnetic", "kind_of_order_is_decided_in_this_method": false}, "notes_on_the_results": {"notes": ["The remaining notes are on the crystal's structure and ground state.", "The magnetic order is undecided, since the lowest states are too close to rank with confidence. DFT often gives a metal weak moments that the real one lacks, so this one's may not be real."]}, "run_times": {"this_property": ["Our DFT code, r²SCAN single point with Bader charges (4 atoms, 2,560 k-points, spin-polarised): 45 s on 16 vCPUs (AMD EPYC)."]}}